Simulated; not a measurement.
{"formula": "Cs2Cu2GeBr6", "space_group": "C2/m", "property": "effective masses", "method": {"name": "r²SCAN+rVV10 without spin–orbit coupling or phonons, as the bare bands' conductivity masses, averaged over each edge's carriers at 300 K", "program": "The DFT code and BoltzTraP2 26.3.1"}, "notes": ["A carrier's mass is the harmonic mean over directions.", "The distance to the next band is the least at one k-point, among the states within 0.1 eV of the edge.", "Coordinates of k are in the reciprocal axes of the conventional cell.", "The remaining notes are on the crystal's structure and ground state.", "r²SCAN binds monovalent Cu in halides too weakly against divalent Cu and the metal, by 0.3 to 0.5 eV for each Cu atom in our tests against measurement. So it makes the real CuCl, CuBr and CuI unstable, and halides with less Cu too stable.", "r²SCAN+rVV10 puts Cu's and Ag's filled d levels too high, so such a compound's gap is typically 1 to 2 eV too narrow, and can close."], "caution": "Some of these results are doubtful; see the notes after them.", "structure": {"cell": {"a": 13.543, "b": 7.789, "c": 7.824, "beta": 122.99}, "sites": [["Cs", "4i", 0.2429, 0, 0.7344], ["Cu", "4i", 0.4394, 0, 0.3052], ["Ge", "2a", 0, 0, 0], ["Br", "4i", 0.2446, 0, 0.2272], ["Br", "8j", 0.0203, 0.2432, 0.2766]], "relaxed_in": "r²SCAN+rVV10", "starting_structure": "a calculated one from the Alexandria database"}, "values": {"electron_mass_mₑ": 0.24, "electron_masses_by_direction_mₑ": {"along b": 0.23, "along c": 0.23, "normal to the bc plane": 0.27}, "electron_density_of_states_mass_mₑ": 0.24, "effective_density_of_conduction_states_at_300_K_per_cm3": 2.9e+18, "conduction_bottom_at": "zone-boundary point k = (0, 0, 0.5)", "distance_to_the_next_conduction_band_eV": 2.11, "hole_mass_mₑ": 2.0, "hole_masses_by_direction_mₑ": {"at 13° from [10−1]": 1.4, "along b": 1.9, "at 21° from [101]": 4.3}, "hole_density_of_states_mass_mₑ": 3.8, "effective_density_of_valence_states_at_300_K_per_cm3": 1.9e+20, "valence_top_at": "near k = (0, 0.51, 0.5)", "distance_to_the_next_valence_band_eV": 0.18}, "ground_state": {"method": "r²SCAN+rVV10", "program": "dft", "energy_above_hull_meV_per_atom": 45, "magnetic_order": "none"}, "notes_on_the_results": {"notes": ["The gap of these bands, 1.14 eV, is well under HSE06's with spin–orbit coupling, 2.02, so a light band's mass is probably too light."], "on_the_method": {"known_error": "These bands' gap is far from HSE06's, which our tests don't cover, and a light band's mass can then be off by a factor of two or more."}}, "run_times": {"this_property": ["r²SCAN+rVV10 single point with band energies, 6 runs (11 atoms, 3×3×3 k-mesh): from 6 s (bands at 50 k-points) to 26 s (bands at 320 k-points) on 16 vCPUs (Intel Xeon), summing to 1.8 min.", "r²SCAN+rVV10 single point with band energies (11 atoms, 3×3×3 k-mesh, bands at 1 k-point): 12 s on 4 vCPUs (Intel Xeon).", "BoltzTraP2, band interpolation and Boltzmann transport (11 atoms, 6 bands, 640 irreducible k-points): 53 s on 4 vCPUs (AMD EPYC).", "Together these used 33 vCPU-minutes."]}}